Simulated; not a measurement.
{"formula": "ThOSe", "space_group": "P4/nmm", "property": "point defect", "of": {"defect": "O vacancy"}, "method": {"name": "HSE06 supercell at one k-point, with the atoms held where r²SCAN left them after a search in PBEsol, and corrected for its size", "program": "VASP 6.6.1, with our DFT code for the band gap and the permittivities, and pydefect 0.10.1 for the correction", "known_error": "Seven anion vacancies' levels were 0.5 eV from measured ones on average."}, "notes": ["Charges from +2 to 0 were calculated, in a supercell of 48 atoms whose images lie 10.7 Å apart. There, at one mean-value k-point, away from Γ, VASP relaxed five defect structures with PBEsol, and then, with r²SCAN, the best at each charge that the defect held. A relaxation stops, often at its first step in the second functional, once it is predicted to gain under 4 meV more in the first or 8 meV in the second, and that gain is counted. One that runs out of steps may have up to 50 meV left. The size correction (after Kumagai and Oba) uses a static permittivity of 22 to 26 by axis.", "The remaining notes are on the crystal's structure and ground state.", "The gap in r²SCAN is typically 20 to 30% too narrow, by our tests.", "With spin–orbit coupling a gap in r²SCAN is usually too narrow, so it needn't be nearer the real one than the gap without."], "caution": "Some of these results are doubtful; see the notes after them.", "values": {"host_band_gap_eV": 1.61, "stable_charges": [2, 1, 0], "further_charges_may_be_stable": true, "transition_levels": [{"charges": "+2/+1", "above_valence_band_eV": 0.8, "below_conduction_band_eV": 0.81}, {"charges": "+1/0", "above_valence_band_eV": 1.43, "below_conduction_band_eV": 0.18}]}, "structure": {"origin_choice": 2, "cell": {"a": 4.038, "c": 7.071}, "sites": [["Th", "2c", 0.25, 0.25, 0.1876], ["O", "2a", 0.75, 0.25, 0], ["Se", "2c", 0.25, 0.25, 0.6384]], "relaxed_in": "r²SCAN", "starting_structure": "a measured one from the Crystallography Open Database"}, "ground_state": {"method": "r²SCAN", "program": "our DFT code", "energy_above_hull_meV_per_atom": 0, "magnetic_order": "none"}, "notes_on_the_results": {"notes": ["VASP then ran HSE06 on three of the defect's structures and on the perfect cell, with the atoms held. Those are the states that were stable in r²SCAN or might become so, and the hybrid hasn't tested any other charge. The valence-band top is the perfect cell's highest level, moved by r²SCAN's step from its k-point to the true top, and the gap of 1.6 eV is HSE06's by our DFT code. These values leave out spin–orbit coupling, which narrows the ground state's gap by 0.20 eV.", "As the Fermi level rises through the gap, the defect's charge goes from +2 to +1, then 0. (+2/+1) lies 0.80 eV above the valence-band top and 0.81 eV below the conduction-band bottom. (+1/0) lies 1.43 eV above the valence-band top and 0.18 eV below the conduction-band bottom. No negative state was found to be stable in the gap.", "Counting from the valence-band top, the study from r²SCAN's energies, in the same gap, has (+2/+1) at 0.80 eV; (+1/0) at 1.47 eV.", "At a charge of +2, its 4 nearest Th (at first 2.42 Å away) move about 0.2 Å outwards, and its 4 nearest O (at first 2.86 Å away) move by under 0.05 Å on average. At a charge of +1, with one unpaired electron and 81% of the atoms' spin on four Th, its 4 nearest Th (at first 2.42 Å away) move about 0.1 Å outwards, and its 4 nearest O (at first 2.86 Å away) move by under 0.05 Å on average. At a charge of 0, its 4 nearest Th (at first 2.42 Å away) move about 0.05 Å outwards, and its 4 nearest O (at first 2.86 Å away) move by under 0.05 Å on average.", "Much of the conduction-band bottom lies on Th, whose 5f levels r²SCAN misplaces, so the defect's levels are less sure than usual. No run was made at a negative charge, since the search stops where PBEsol shows no level of the defect's own for more electrons, so such a state isn't ruled out."]}, "run_times": {"this_property": ["Our DFT code, r²SCAN single point (6 atoms, 72 k-points): 6 s on 4 vCPUs (AMD EPYC).", "Our DFT code, HSE06 single point (6 atoms, 128 k-points): 35 s on 16 vCPUs (AMD EPYC).", "Our DFT code, r²SCAN single point with band energies (6 atoms, 144 k-points, bands at 4 k-points): 7 s on 4 vCPUs (AMD EPYC).", "Our DFT code, r²SCAN DFPT Γ-point phonons, permittivity and Born charges with their ground state (6 atoms, 192 k-points, further k-points of its own for the field's response): 34 s on 16 vCPUs (AMD EPYC).", "pydefect, finite-size charge corrections, 7 runs: 2 to 4 s each on 4 vCPUs, summing to 19 s.", "Its runs, timed or not, include those on the perfect crystal, and the semilocal search for the defect's structures."]}}